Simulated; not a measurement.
{"series": "Ions by the loss of H from CHBrX2, in the gas", "what_changes": "the ligand X", "about": "These values are gathered from the members' own records, and the series may have further members that aren't given here. A pair of members is compared in the methods that have both. The methods disagree on it if two put it in opposite orders, each by more than any stated margin, and it's otherwise too close to tell if one is within that margin. Signs are counted likewise. A percentage is null where the mean size is within the margin. Agreement between methods doesn't show that they're right.", "quantities": [{"quantity": "the threshold at 0 K of dissociative attachment, with the electron on what is lost, in eV", "methods_and_checks": ["A threshold is the least energy that an electron has to bring for the parts at rest, with no barrier or resonance calculated, and a negative one means that the step gives out energy. Single points in PySCF, in a triple-zeta basis with diffuse functions (quadruple zeta for CCSD(T)), on ωB97X-D3(BJ) structures, with a shared spin–orbit shift and, unless the value is vertical, zero-point energy. A member may never have been made. Each ion has the lowest form that any start reached. Other isomers weren't searched for, and may lie lower. Thresholds of attachment aren't checked against measurements."], "members": [{"member": "e⁻ + CHF2Br → CF2Br + H⁻ (X = F)", "ωB97M-V": 3.51, "PBE0-D3(BJ)": 3.5, "r²SCAN-D4": 3.34, "B2GP-PLYP-D3(BJ)": 3.66, "CCSD(T)": 3.56}, {"member": "e⁻ + CHCl2Br → CCl2Br + H⁻ (X = Cl)", "ωB97M-V": 3.19, "PBE0-D3(BJ)": 3.17, "r²SCAN-D4": 3.02, "B2GP-PLYP-D3(BJ)": 3.35, "CCSD(T)": 3.25}, {"member": "e⁻ + CHBrI2 → CBrI2 + H⁻ (X = I)", "ωB97M-V": 3.16, "PBE0-D3(BJ)": 3.14, "r²SCAN-D4": 2.98, "B2GP-PLYP-D3(BJ)": 3.31, "CCSD(T)": 3.17}], "agreement": {"margin": 0.05, "all methods": {"on_each_member's_sign": {"agree": 3, "disagree": 0}, "on_each_pair's_order": {"agree": 2, "disagree": 0, "too_close_to_tell": 1}}, "PBE0-D3(BJ) against ωB97M-V": {"on_each_member's_sign": {"agree": 3, "disagree": 0}, "on_each_pair's_order": {"agree": 2, "disagree": 0, "too_close_to_tell": 1}, "mean_difference": -0.0167, "mean_absolute_difference_as_percent_of_the_mean_size": 0.5, "mean_absolute_difference_in_changes_between_members_as_percent_of_their_mean_size": 2.9}, "r²SCAN-D4 against ωB97M-V": {"on_each_member's_sign": {"agree": 3, "disagree": 0}, "on_each_pair's_order": {"agree": 2, "disagree": 0, "too_close_to_tell": 1}, "mean_difference": -0.173, "mean_absolute_difference_as_percent_of_the_mean_size": 5.3, "mean_absolute_difference_in_changes_between_members_as_percent_of_their_mean_size": 2.9}, "B2GP-PLYP-D3(BJ) against ωB97M-V": {"on_each_member's_sign": {"agree": 3, "disagree": 0}, "on_each_pair's_order": {"agree": 2, "disagree": 0, "too_close_to_tell": 1}, "mean_difference": 0.153, "mean_absolute_difference_as_percent_of_the_mean_size": 4.7, "mean_absolute_difference_in_changes_between_members_as_percent_of_their_mean_size": 2.9}, "CCSD(T) against ωB97M-V": {"on_each_member's_sign": {"agree": 3, "disagree": 0}, "on_each_pair's_order": {"agree": 2, "disagree": 0, "too_close_to_tell": 1}, "mean_difference": 0.04, "mean_absolute_difference_as_percent_of_the_mean_size": 1.2, "mean_absolute_difference_in_changes_between_members_as_percent_of_their_mean_size": 14.3}}}, {"quantity": "the threshold at 0 K of dissociative ionisation, in eV", "methods_and_checks": ["A threshold is the least energy that an electron has to bring for the parts at rest, with no barrier or resonance calculated, and a negative one means that the step gives out energy. Single points in PySCF, in a triple-zeta basis with diffuse functions (quadruple zeta for CCSD(T)), on ωB97X-D3(BJ) structures, with a shared spin–orbit shift and, unless the value is vertical, zero-point energy. A member may never have been made. Each ion has the lowest form that any start reached. Other isomers weren't searched for, and may lie lower. The check that follows covers only the members that are marked as within it. On 16 measured thresholds of dissociative ionisation (of halomethanes, three hydrides and three carbonyls), ωB97M-V is off by a mean of 0.25 eV (2.1%), which passes the limit of 3% that was set beforehand, as do its trends."], "members": [{"member": "e⁻ + CHF2Br → CF2Br⁺ + H + 2 e⁻ (X = F)", "note": "It's within the check.", "ωB97M-V": 12.53, "PBE0-D3(BJ)": 12.49, "r²SCAN-D4": 12.45, "B2GP-PLYP-D3(BJ)": 12.54, "CCSD(T)": 12.65}, {"member": "e⁻ + CHCl2Br → CCl2Br⁺ + H + 2 e⁻ (X = Cl)", "note": "It's within the check.", "ωB97M-V": 11.86, "PBE0-D3(BJ)": 11.73, "r²SCAN-D4": 11.65, "B2GP-PLYP-D3(BJ)": 11.77, "CCSD(T)": 11.95}, {"member": "e⁻ + CHBrI2 → CBrI2⁺ + H + 2 e⁻ (X = I)", "note": "It's within the check.", "ωB97M-V": 11.52, "PBE0-D3(BJ)": 11.31, "r²SCAN-D4": 11.19, "B2GP-PLYP-D3(BJ)": 11.28, "CCSD(T)": 11.46}], "agreement": {"margin": 0.05, "all methods": {"on_each_member's_sign": {"agree": 3, "disagree": 0}, "on_each_pair's_order": {"agree": 3, "disagree": 0}}, "PBE0-D3(BJ) against ωB97M-V": {"on_each_member's_sign": {"agree": 3, "disagree": 0}, "on_each_pair's_order": {"agree": 3, "disagree": 0}, "mean_difference": -0.127, "mean_absolute_difference_as_percent_of_the_mean_size": 1.1, "mean_absolute_difference_in_changes_between_members_as_percent_of_their_mean_size": 16.8}, "r²SCAN-D4 against ωB97M-V": {"on_each_member's_sign": {"agree": 3, "disagree": 0}, "on_each_pair's_order": {"agree": 3, "disagree": 0}, "mean_difference": -0.207, "mean_absolute_difference_as_percent_of_the_mean_size": 1.7, "mean_absolute_difference_in_changes_between_members_as_percent_of_their_mean_size": 24.8}, "B2GP-PLYP-D3(BJ) against ωB97M-V": {"on_each_member's_sign": {"agree": 3, "disagree": 0}, "on_each_pair's_order": {"agree": 3, "disagree": 0}, "mean_difference": -0.107, "mean_absolute_difference_as_percent_of_the_mean_size": 0.9, "mean_absolute_difference_in_changes_between_members_as_percent_of_their_mean_size": 24.8}, "CCSD(T) against ωB97M-V": {"on_each_member's_sign": {"agree": 3, "disagree": 0}, "on_each_pair's_order": {"agree": 3, "disagree": 0}, "mean_difference": 0.05, "mean_absolute_difference_as_percent_of_the_mean_size": 0.8, "mean_absolute_difference_in_changes_between_members_as_percent_of_their_mean_size": 17.8}}}, {"quantity": "the threshold at 0 K of dissociative attachment, with the electron on what remains, in eV", "methods_and_checks": ["A threshold is the least energy that an electron has to bring for the parts at rest, with no barrier or resonance calculated, and a negative one means that the step gives out energy. Single points in PySCF, in a triple-zeta basis with diffuse functions (quadruple zeta for CCSD(T)), on ωB97X-D3(BJ) structures, with a shared spin–orbit shift and, unless the value is vertical, zero-point energy. A member may never have been made. Each ion has the lowest form that any start reached. Other isomers weren't searched for, and may lie lower. Thresholds of attachment aren't checked against measurements."], "members": [{"member": "e⁻ + CHF2Br → CF2Br⁻ + H (X = F)", "ωB97M-V": 1.94, "PBE0-D3(BJ)": 2.03, "r²SCAN-D4": 1.9, "B2GP-PLYP-D3(BJ)": 1.99, "CCSD(T)": 1.99}, {"member": "e⁻ + CHCl2Br → CCl2Br⁻ + H (X = Cl)", "ωB97M-V": 1.85, "PBE0-D3(BJ)": 1.81, "r²SCAN-D4": 1.66, "B2GP-PLYP-D3(BJ)": 1.81, "CCSD(T)": 1.79}, {"member": "e⁻ + CHBrI2 → CBrI2⁻ + H (X = I)", "ωB97M-V": 1.58, "PBE0-D3(BJ)": 1.45, "r²SCAN-D4": 1.29, "B2GP-PLYP-D3(BJ)": 1.48, "CCSD(T)": 1.45}], "agreement": {"margin": 0.05, "all methods": {"on_each_member's_sign": {"agree": 3, "disagree": 0}, "on_each_pair's_order": {"agree": 3, "disagree": 0}}, "PBE0-D3(BJ) against ωB97M-V": {"on_each_member's_sign": {"agree": 3, "disagree": 0}, "on_each_pair's_order": {"agree": 3, "disagree": 0}, "mean_difference": -0.0267, "mean_absolute_difference_as_percent_of_the_mean_size": 4.8, "mean_absolute_difference_in_changes_between_members_as_percent_of_their_mean_size": 61.1}, "r²SCAN-D4 against ωB97M-V": {"on_each_member's_sign": {"agree": 3, "disagree": 0}, "on_each_pair's_order": {"agree": 3, "disagree": 0}, "mean_difference": -0.173, "mean_absolute_difference_as_percent_of_the_mean_size": 9.7, "mean_absolute_difference_in_changes_between_members_as_percent_of_their_mean_size": 69.4}, "B2GP-PLYP-D3(BJ) against ωB97M-V": {"on_each_member's_sign": {"agree": 3, "disagree": 0}, "on_each_pair's_order": {"agree": 3, "disagree": 0}, "mean_difference": -0.03, "mean_absolute_difference_as_percent_of_the_mean_size": 3.5, "mean_absolute_difference_in_changes_between_members_as_percent_of_their_mean_size": 41.7}, "CCSD(T) against ωB97M-V": {"on_each_member's_sign": {"agree": 3, "disagree": 0}, "on_each_pair's_order": {"agree": 3, "disagree": 0}, "mean_difference": -0.0467, "mean_absolute_difference_as_percent_of_the_mean_size": 4.5, "mean_absolute_difference_in_changes_between_members_as_percent_of_their_mean_size": 50.0}}}]}